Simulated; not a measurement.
{"formula": "La2Pt2SbP", "space_group": "P3m1", "property": "electric field gradients and quadrupole couplings", "method": {"name": "r²SCAN", "program": "dft", "known_error": "In our tests on 74 crystals, 83 quadrupole couplings of various elements lay typically 10% from the measured ones, and within 25% four times in five, though small ones can be far off."}, "notes": ["The gradients are for atoms at rest. Vzz is the tensor's principal value of largest size. A coupling is the size of eQVzz/h, for the isotope's tabulated quadrupole moment Q (Stone, IAEA, INDC(NDS)-0833, 2021). A site's number counts its element's sites in the structure's order.", "Spin–orbit coupling is left out, which can move the gradients at and beside Pt and Sb. In our tests it moved some heavy elements' by next to nothing, and Bi's in Bi₂Se₃ by over half."], "caution": "Some of these results are doubtful; see the notes after them.", "values": {"sites": {"La1": {"Vzz_1e21_V_per_m2": 0.55, "asymmetry": 0.0, "isotope": "139La", "quadrupole_coupling_size_MHz": 2.74, "highest_NQR_line_MHz": 0.587}, "La2": {"Vzz_1e21_V_per_m2": -2.02, "asymmetry": 0.0, "isotope": "139La", "quadrupole_coupling_size_MHz": 10.1, "highest_NQR_line_MHz": 2.16}, "Pt1": {"Vzz_1e21_V_per_m2": null}, "Pt2": {"Vzz_1e21_V_per_m2": null}, "Sb": {"Vzz_1e21_V_per_m2": -6.35, "asymmetry": 0.0, "Vzz_axis": "along c", "isotope": "121Sb", "quadrupole_coupling_size_MHz": 83.3, "highest_NQR_line_MHz": 25.0}, "P": {"Vzz_1e21_V_per_m2": -7.34, "asymmetry": 0.0}}}, "structure": {"cell": {"a": 4.413, "c": 8.375}, "sites": [["La", "1a", 0, 0, 0], ["La", "1a", 0, 0, 0.4688], ["Pt", "1b", "1/3", "2/3", 0.23], ["Pt", "1c", "2/3", "1/3", 0.7107], ["Sb", "1b", "1/3", "2/3", 0.7447], ["P", "1c", "2/3", "1/3", 0.2297]], "relaxed_in": "r²SCAN", "starting_structure": "a calculated one from the Open Quantum Materials Database"}, "ground_state": {"method": "r²SCAN", "program": "dft", "energy_above_hull_meV_per_atom": 57, "magnetic_order": "none"}, "notes_on_the_results": {"notes": ["In 10²¹ V/m², Vzz comes out as +34.6 (asymmetry 0.00) at Pt1 and +37.9 (asymmetry 0.00) at Pt2. That isn't given as a value, since it's what is left of large parts that cancel, on which our codes have disagreed.", "By Löwdin's projections, Sb's p orbital along the axis of Vzz holds 1.33 electrons, and the two across it 1.21 each on average. These counts move charge from anions to cations, so they compare only between sites with like neighbours, and to about 0.03 electron. In our tests an imbalance of under 0.2 electron followed the gradient poorly.", "At La1, La2 and P, a coarser mesh of k-points may change the gradient by up to a quarter, or by 0.04 × 10²¹ V/m² where it is small."]}, "run_times": {"this_property": ["r²SCAN single point with electric field gradients (6 atoms, 3,630 k-points): 12 s on 16 vCPUs (AMD EPYC).", "r²SCAN single point with electric field gradients (6 atoms, 1,800 k-points): 33 s on 4 vCPUs (AMD EPYC).", "r²SCAN single point (6 atoms, 726 k-points): 24 s on 4 vCPUs (AMD EPYC).", "Together these used 7.0 vCPU-minutes."]}}